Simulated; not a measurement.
{"formula": "VSi2O6", "space_group": "C2/c", "property": "band gap and magnetic moments under pressure", "method": {"name": "r²SCAN+U (U = 1 eV on V), from cells of slightly less and more volume with the shape and atoms relaxed, at 0 K", "program": "dft", "known_error": "In our tests of r²SCAN on nine mostly stiff crystals without moments, the gap's dE/d ln V was on average 1.0 eV from the measured one and its dE/dP 7 meV per GPa, though a soft crystal's error per GPa can be many times that, and those tests say nothing of a magnet's slopes."}, "notes": ["The remaining notes are on the crystal's structure and ground state.", "r²SCAN+U can choose the wrong magnetic order, or give one to a crystal that really has none.", "A U can give moments to a compound with one d electron that really has none, as it does the metal SrVO₃, and VO₂, whose ions really pair."], "caution": "Some of these results are doubtful; see the notes after them.", "values": {"gap_slope_with_pressure_meV_per_GPa": -4.4, "gap_slope_with_log_volume_eV": 0.54, "least_direct_gap_slope_with_log_volume_eV": 0.58, "log_moment_slope_with_log_volume": 0.4, "hydrostatic_bulk_modulus_GPa": 124}, "structure": {"cell": {"a": 9.466, "b": 8.678, "c": 5.3, "beta": 110}, "sites": [["V", "4e", 0, 0.1018, 0.25], ["Si", "8f", 0.1999, 0.415, 0.2479], ["O", "8f", 0.1149, 0.0703, 0.6359], ["O", "8f", 0.1366, 0.2407, 0.2214], ["O", "8f", 0.1406, 0.4929, 0.9556]], "relaxed_in": "r²SCAN+U (U = 1 eV on V)", "starting_structure": "a calculated one from the Alexandria database"}, "ground_state": {"method": "r²SCAN+U", "program": "dft", "energy_above_hull_meV_per_atom": 64, "band_gap_eV": 1.03, "magnetic_order": "ferromagnetic", "kind_of_order_is_decided_in_this_method": false}, "notes_on_the_results": {"notes": ["With 2% less and more volume (steps of 0.02 in ln V), and the shape and atoms relaxed, in the same magnetic order, the pressure changes by +2.58 and −2.37 GPa, which is a bulk modulus of 124 GPa. Each 1% of volume changes a by 0.38%, b by 0.32% and c by 0.30%, and the angles too.", "The r²SCAN+U gap changes by −10 meV when squeezed and by +11 meV when stretched, so dE/d ln V is 0.54 eV and dE/dP is −4.4 meV per GPa.", "The least direct gap changes by −12 meV when squeezed and by +12 meV when stretched, so its dE/d ln V is 0.58 eV and its dE/dP is −4.7 meV per GPa.", "The integral of the spin density's size, which is 0.13 μB per atom, changes by −0.79% when squeezed and by +0.81% when stretched, so d ln m/d ln V is 0.40. The net moment doesn't change.", "A small strain leads to a lower energy, so the structure may be unstable, and these results are for it with its symmetry kept.", "A slope of under 1 eV in the volume is within the method's error, so even its sign is unsure.", "The remaining notes are on the crystal's structure and ground state.", "The magnetic order is undecided, since the lowest states are too close to rank with confidence.", "The gap depends on the order: in r²SCAN+U and on the same k-points, another state, with opposed spins and no net moment, has a gap that is 0.06 eV wider."]}, "run_times": {"this_property": ["r²SCAN+U relaxation in a fixed cell, 9 runs (18 atoms, 175 k-points, spin-polarised): from 23 s (2 steps) to 56 s (6 steps) on 16 vCPUs (AMD EPYC), summing to 5.6 min.", "r²SCAN+U single point with band energies, 3 runs (18 atoms, 175 k-points, spin-polarised): from 15 s (bands at 39 k-points) to 18 s (bands at 38 k-points) on 16 vCPUs (AMD EPYC), summing to 50 s.", "Together these used 1.7 vCPU-hours."]}}